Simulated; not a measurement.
{"formula": "Li6Hf2O7", "space_group": "C2/c", "property": "relaxed structure and formation energy", "method": {"name": "r²SCAN", "program": "dft", "known_error": "On oxides and halides in our tests, it missed measured formation enthalpies by 0.07 eV per atom and volumes by 1% on average. Its competing phases and elements may have used any of our builds. Put on one zero, their energies agreed within 0.13 meV per atom in nine of ten, but about one magnetic run in fifty ended in another state."}, "notes": ["A learned potential took the relaxation's first steps, and DFT finished it. No distortion of lower symmetry was looked for, except any that an order of spins or orbitals brings, so the crystal may be unstable against one.", "The values with spin–orbit coupling rest on a further run, with no atom moved. All the others leave it out.", "The hull is built from a list of measured and predicted phases of these elements, in the same method. Most of those were relaxed by a learned potential and then loosely by DFT, which in a few left the potential's cell as it was.", "In our tests the cohesive energies of 22 transition metals missed by 0.4 eV per atom on average, and a compound carries its elements' errors in proportion.", "A label such as Li1 counts that element's sites, in the structure's order.", "The formation energy is relative to bcc Li, hcp Hf and O₂ molecules.", "The relaxed crystal is itself among the listed phases, one from the Materials Project.", "The gap in r²SCAN is typically 20 to 30% too narrow, by our tests."], "caution": "Some of these results are doubtful; see the notes after them.", "values": {"formation_energy_eV_per_atom": -2.82, "energy_above_hull_meV_per_atom": 0, "cohesive_energy_eV_per_atom": 5.62, "band_gap_eV": 4.83, "gap_is_direct": true, "least_direct_gap_eV": 4.83, "density_g_per_cm3": 5.52, "volume_Å3_per_atom": 10.23, "magnetic_order": "none", "formation_energy_with_spin_orbit_eV_per_atom": -2.818, "band_gap_with_spin_orbit_eV": 4.81, "least_direct_gap_with_spin_orbit_eV": 4.81, "dimensions_of_bonding": 3, "is_polar": false, "nearest_neighbours_Å": {"Li–O": 1.93, "Hf–O": 2.03}, "neighbours": {"Li1": "5 O at 1.93 to 2.38 Å [LiO₅ square pyramid]", "Li2 and Li3": "5 O at 1.98 to 2.30 Å [LiO₅ square pyramid]", "Hf": "6 O at 2.03 to 2.15 Å [HfO₆ octahedron, angles 82 to 95°]", "O1 and O4": "2 Hf at 2.04 to 2.12 Å and 4 Li at 2.13 to 2.38 Å", "O2": "5 Li (1 at 1.93, 3 at 1.98 and 1 at 2.00 Å) and 1 Hf at 2.03 Å", "O3": "4 Li at 2.04 to 2.12 Å and 2 Hf at 2.13 and 2.15 Å"}, "shortest_distances_of_other_pairs_Å": {"Li–Li": 2.56, "Li–Hf": 2.88, "Hf–Hf": 3.22}, "lowest_mixture_of_other_formulas": [{"formula": "Li2HfO3", "space_group": "C2/c", "share_of_atoms": 0.667, "formation_energy_eV_per_atom": -3.007, "structure_is_from": "the Materials Project"}, {"formula": "Li8HfO6", "space_group": "R-3", "share_of_atoms": 0.333, "formation_energy_eV_per_atom": -2.402, "structure_is_from": "the Materials Project"}], "energy_above_that_mixture_meV_per_atom": -15}, "structure": {"cell": {"a": 10.366, "b": 5.948, "c": 10.122, "beta": 100.31}, "sites": [["Li", "8f", 0.0613, 0.1439, 0.0849], ["Li", "8f", 0.0663, 0.4006, 0.6022], ["Li", "8f", 0.2064, 0.1298, 0.8949], ["Hf", "8f", 0.1835, 0.3782, 0.3647], ["O", "4e", 0, 0.3481, 0.25], ["O", "8f", 0.1217, 0.3776, 0.9782], ["O", "8f", 0.133, 0.1323, 0.5021], ["O", "8f", 0.2486, 0.387, 0.7446]], "relaxed_in": "r²SCAN", "before_relaxation": {"source": "a calculated one from the Materials Project", "space_group": "C2/c", "cell": {"a": 10.318, "b": 5.923, "c": 10.076, "beta": 100.33}, "sites": [["Li", "8f", 0.0613, 0.1442, 0.0851], ["Li", "8f", 0.0669, 0.4003, 0.6024], ["Li", "8f", 0.2067, 0.1304, 0.8948], ["Hf", "8f", 0.1836, 0.3782, 0.3648], ["O", "4e", 0, 0.35, 0.25], ["O", "8f", 0.1217, 0.3778, 0.9783], ["O", "8f", 0.1332, 0.1327, 0.502], ["O", "8f", 0.2494, 0.3868, 0.7452]]}}, "notes_on_the_results": {"notes": ["Through its 5 O, Li1 shares edges with 5 Li and 3 Hf, and corners with 6 Li (Li–O–Li 103 to 175°) and 3 Hf. Through their 5 O, Li2 and Li3 each share edges with 4 Li and 4 Hf, and corners with 9 Li (Li–O–Li 99 to 179°). Through its 6 O, Hf shares edges with 11 Li and 1 Hf, and corners with 3 Li and 3 Hf (Hf–O–Hf 170 to 175°).", "Another structure of this formula, one from the Materials Project in space group P2_1/c, lies 1 meV per atom above the crystal, which counts as a tie, and has nearly the same volume.", "No moments survive from a start with parallel spins.", "The band gap is direct, at Γ."]}, "run_times": {"relaxation_and_ground_state": ["The learned potential PET-MAD, first guess at the structure, which DFT may not use (30 atoms): 12 s on 4 vCPUs (Intel Xeon).", "r²SCAN single point (30 atoms, 36 k-points, spin-polarised): 20 s on 16 vCPUs (AMD EPYC).", "r²SCAN single point, 2 runs (30 atoms): 7 s (24 k-points) and 37 s (147 k-points) on 4 vCPUs.", "r²SCAN relaxation (30 atoms, 36 k-points, 5 steps): 23 s on 4 vCPUs (Intel Xeon 6975P-C).", "r²SCAN single point with band energies, 2 runs (30 atoms, 36 k-points): 11 s (bands at 5 k-points) and 89 s (bands at 86 k-points) on 4 vCPUs.", "r²SCAN+SOC single point with band energies (30 atoms, 24 k-points, bands at 10 k-points): 3 s on one H100 GPU.", "Together these used 17 vCPU-minutes and 3 s of an H100."]}}